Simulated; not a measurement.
{"formula": "MnFe3Pt12", "space_group": "P4/mmm", "property": "magnetic moments under pressure", "method": {"name": "r²SCAN, from cells of slightly less and more volume with the shape and atoms relaxed, at 0 K", "program": "dft", "known_error": "In our tests of r²SCAN on three strongly magnetic metals, the net moment's fall with pressure was within 12% of the measured one in two of them, but three times too small in YFe₂, and in 29 crystals whose d ln m/d ln V was 1 or more, another meta-GGA found no magnetic order in half, and typically differed by a factor of two in the rest."}, "notes": ["The values leave out spin–orbit coupling.", "The remaining notes are on the crystal's structure and ground state.", "r²SCAN puts the magnetic metals Cr, Fe and Co too low in energy beside many of their compounds, so one that has been made can seem unstable, most of all where that element is among its competing phases.", "r²SCAN can give a metal moments that are too large, or that the real one lacks, and can choose the wrong order."], "caution": "The crystal's structure or ground state is in some doubt; see the notes after the results.", "structure": {"cell": {"a": 3.907, "c": 15.44}, "sites": [["Mn", "1a", 0, 0, 0], ["Fe", "1b", 0, 0, 0.5], ["Fe", "2g", 0, 0, 0.2503], ["Pt", "1c", 0.5, 0.5, 0], ["Pt", "1d", 0.5, 0.5, 0.5], ["Pt", "2h", 0.5, 0.5, 0.2514], ["Pt", "4i", 0, 0.5, 0.1277], ["Pt", "4i", 0, 0.5, 0.3757]], "relaxed_in": "r²SCAN", "starting_structure": "a calculated one from the Alexandria database"}, "values": {"log_moment_slope_with_log_volume": 0.48, "hydrostatic_bulk_modulus_GPa": 243}, "ground_state": {"method": "r²SCAN", "program": "dft", "energy_above_hull_meV_per_atom": 3, "magnetic_order": "ferrimagnetic", "kind_of_order_is_decided_in_this_method": false}, "notes_on_the_results": {"notes": ["With 2% less and more volume (steps of 0.02 in ln V), and the shape and atoms relaxed, in the same magnetic order, the pressure changes by +5.10 and −4.60 GPa, which is a bulk modulus of 243 GPa. Each 1% of volume changes a by 0.34% and c by 0.31%.", "The integral of the spin density's size, which is 1.07 μB per atom, changes by −0.96% when squeezed and by +0.95% when stretched, so d ln m/d ln V is 0.48. The net moment changes by −0.037 and +0.038 μB per formula unit.", "The remaining notes are on the crystal's structure and ground state.", "The magnetic order is undecided, since the lowest states are too close to rank with confidence."]}, "run_times": {"this_property": ["r²SCAN relaxation in a fixed cell, 5 runs (16 atoms, 392 k-points, spin-polarised): from 27 s to 89 s (both of those: 3 steps) on 16 vCPUs, summing to 3.8 min."]}}